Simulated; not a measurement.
{"what": "Decomposition of BHCl2 in the gas", "formula": "BHCl2", "about": "The first step by which one uncharged molecule falls into two, in the gas, which competes with atomic layer deposition. Routes of several steps, chains of radicals, reactions between molecules and those on surfaces weren't searched, and any of them can be far faster. The molecule is a precursor, a co-reactant or a possible by-product of a cycle that deposits a conductor, and may never have been made. Formulas show which atoms are joined, and no multiple bonds.", "method": {"program": "The DFT code, in Gaussian basis sets, with all electrons and scalar relativity (X2C), but for the values that are marked as in plane waves.", "search": "The learned potential OrbMol-v2 searched each species' shapes, conformers and spins. It also ranked the breaking of every bond outside a ring, and the usual eliminations, in which an atom or group moves through a ring of up to six to another that then leaves. It sought the saddles of up to six with low products. DFT followed the loss of each ligand from a metal, and what the potential found likeliest of the rest. Retro-ene steps, those that break two bonds of a ring, and most within one alkyl group weren't searched.", "structures": "The lowest few forms of each low spin, and the saddles, were relaxed in PBE0-D3(BJ), which also gave the harmonic vibrations. That used x2c-TZVPPall on C and H, and the energies' basis on other atoms.", "energies": "Single points on those structures, each with a search for lower electronic states, in x2c-TZVPPall (quadruple zeta from K on) with added diffuse functions, and with no counterpoise correction. Open shells are unrestricted, and so is a singlet where that lowers it. Each species has the spin that is lowest in ωB97M-V, which is the main method, and a saddle has the molecule's. ωB97M(2) is a double hybrid, which can fail badly for a partly filled d shell.", "CCSD(T)": "On restricted Hartree–Fock orbitals, in x2c-TZVPPall, plus MP2's change on going to x2c-QZVPPall with added diffuse functions. Hf to Hg instead have cc-pwCVTZ-PP and cc-pwCVQZ-PP, with core potentials. The valence is correlated, with any shells just under it. It isn't extrapolated to a complete basis.", "plane_waves": "Four functionals that are used on metals' surfaces are shown for comparison, and enter no rate. They are PAW single points on the same structures and spins, with 10 Å or more between periodic images, and cutoffs centred on 510 or 570 eV. RPBE has no dispersion, and optB88-vdW is close kin to rev-vdW-DF2, so their agreement shows little.", "thermal_terms": "An ideal gas of rigid rotors with unscaled harmonic vibrations, in one conformer. The entropy of modes under about 100 cm⁻¹ is damped by Grimme's formula. All the methods share these terms, and the spin–orbit shift.", "charges_and_bond_orders": "Intrinsic charges come from the DFT code's own form of intrinsic atomic orbitals, and bond orders are Wiberg–Mayer indices in similar orbitals.", "rates": "A channel with a saddle has transition-state theory's rate, with no tunnelling. One without is a rough ceiling, as no path was calculated: the equilibrium constant, times the rate at which its products would rejoin at every collision of hard spheres 5 Å across. That ceiling and kT/h cap every channel. A barrier to rejoining, a change of spin or the need to line up can make the real rate lower by powers of ten. Each is then slowed to 100 Pa of N2 by Lindemann and Hinshelwood's formula, with strong collisions and harmonic states. They're forward rates alone, and an error of 10 kJ/mol changes one 8-fold at 300 °C. The shared entropies' error can be tenfold too, and isn't in the spread."}, "check_against_measurements": "A check on 9 measured activation energies (of β-hydride elimination from alkyls of B, Al and Ga, and of the decay of SiH4, Si2H6 and GeH4) missed its marks, as only 5 gave a saddle in PBE0. With ωB97M-V added for such saddles, 9 of the same cases give one, and ωB97M-V is off by a mean of 10 kJ/mol (6.3%), and most on Si2H6, whose saddle lies under its products. Its changes between like molecules are 83% off, and too few are clear for a verdict. On 36 measured main-group bond enthalpies (nearly all to H, halogens or alkyls, and none of them to Ga or In), ωB97M-V is off by a mean of 10 kJ/mol (3.1%), and passes the marks that were set beforehand. Those had too few cases like this molecule's fastest channel to check it. Against 5 measured rates of silanes' and aluminium alkyls' eliminations at high pressure, the rates were off by a mean factor of 18.1 in ωB97M-V, 19.8 in PBE0-D3(BJ) and 86.0 in r²SCAN-D4. As free-energy barriers, in ωB97M-V, 8 differences between them of over 0.2 eV (0.68 on average) were 29% off, and 100% had the right sign. So ωB97M-V missed our pass mark (tenfold, with differences under 50% off and 85% right in sign). No transition metal's rate was checked, nor the slowing at low pressure.", "searched": {"starts_of_the_molecule": 16, "channels_ranked_by_the_learned_potential": 4, "saddles_sought": 1, "saddles_that_it_found": 1}, "channels": [{"reaction": "BHCl2 → BCl + HCl", "how": "Cl and H join and leave the same B", "products_less_the_molecule": {"enthalpy_at_298_K_kJ_per_mol": {"ωB97M-V": 343.1, "PBE0-D3(BJ)": 366.0, "r²SCAN-D4": 367.8, "ωB97M(2)": 348.6, "CCSD(T)": 331.1}, "agreement": "They agree on its sign, and span 37 kJ/mol, or 11% of ωB97M-V's.", "the_same_in_plane_waves": {"rev-vdW-DF2": 350.5, "r²SCAN+rVV10": 369.5, "optB88-vdW": 351.1, "RPBE": 332.6}, "PBE0-D3(BJ)_entropy_at_298_K_and_1_bar_J_per_mol_K": 132}, "saddle": {"notes": "It's the lowest of 16 tries with the learned potential, refined in PBE0-D3(BJ). It was followed downhill to both sides in PBE0-D3(BJ).", "over_the_molecule": {"enthalpy_at_298_K_kJ_per_mol": {"ωB97M-V": 360.9, "PBE0-D3(BJ)": 352.4, "r²SCAN-D4": 340.1, "ωB97M(2)": 367.2, "CCSD(T)": 353.1}, "agreement": "They agree on its sign, and span 27 kJ/mol, or 7% of ωB97M-V's.", "the_same_in_plane_waves": {"rev-vdW-DF2": 322.8, "r²SCAN+rVV10": 340.5, "optB88-vdW": 325.0, "RPBE": 316.7}, "PBE0-D3(BJ)_entropy_at_298_K_and_1_bar_J_per_mol_K": 17}, "in_PBE0-D3(BJ)": {"imaginary_wavenumber_cm⁻¹": 550, "breaking": [{"bond": "B–Cl", "length_Å": 2.66, "PBE0_order": 0.52}, {"bond": "B–H", "length_Å": 1.386, "PBE0_order": 0.59}], "forming": [{"bond": "Cl–H", "length_Å": 1.539, "PBE0_order": 0.38}], "atoms_Å": "Cl 0.000 0.000 0.000; B 1.001 0.404 -1.278; H 1.649 1.495 -1.835; Cl 1.686 2.971 -1.402"}}, "forward_rate_at_300_°C": {"log10_per_s_in_100_Pa_of_N2": {"ωB97M-V": -20.9, "PBE0-D3(BJ)": -20.9, "r²SCAN-D4": -21.1, "ωB97M(2)": -21.5, "CCSD(T)": -20.3}, "in_ωB97M-V": {"at_high_pressure": {"log10_per_s": -19.0, "Arrhenius_energy_kJ_per_mol": 365, "log10_of_the_prefactor_per_s": 14.3}, "log10_of_the_share_of_10_Pa_of_this_reactant_that_this_step_alone_would_split_at_equilibrium": -10.2}}}, {"reaction": "BHCl2 → BCl2 + H", "how": "a covalent bond breaks", "products_less_the_molecule": {"enthalpy_at_298_K_kJ_per_mol": {"ωB97M-V": 443.7, "PBE0-D3(BJ)": 419.9, "r²SCAN-D4": 414.4, "ωB97M(2)": 440.5, "CCSD(T)": 437.8}, "agreement": "They agree on its sign, and span 29 kJ/mol, or 7% of ωB97M-V's.", "the_same_in_plane_waves": {"rev-vdW-DF2": 428.1, "r²SCAN+rVV10": 413.9, "optB88-vdW": 426.8, "RPBE": 405.9}, "PBE0-D3(BJ)_entropy_at_298_K_and_1_bar_J_per_mol_K": 117}, "ceiling_on_the_forward_rate_at_300_°C": {"log10_per_s_in_100_Pa_of_N2": {"ωB97M-V": -27.6, "PBE0-D3(BJ)": -25.6, "r²SCAN-D4": -25.1, "ωB97M(2)": -27.4, "CCSD(T)": -27.1}, "in_ωB97M-V": {"at_high_pressure": {"log10_per_s": -23.7, "Arrhenius_energy_kJ_per_mol": 445, "log10_of_the_prefactor_per_s": 16.9}, "log10_of_the_share_of_10_Pa_of_this_reactant_that_this_step_alone_would_split_at_equilibrium": -15.1}}}, {"reaction": "BHCl2 → BHCl + Cl", "how": "a covalent bond breaks", "products_less_the_molecule": {"enthalpy_at_298_K_kJ_per_mol": {"ωB97M-V": 517.1, "PBE0-D3(BJ)": 504.6, "r²SCAN-D4": 498.5, "ωB97M(2)": 511.5, "CCSD(T)": 502.8}, "agreement": "They agree on its sign, and span 19 kJ/mol, or 4% of ωB97M-V's.", "the_same_in_plane_waves": {"rev-vdW-DF2": 504.2, "r²SCAN+rVV10": 499.0, "optB88-vdW": 496.6, "RPBE": 480.6}, "spin–orbit_shift_within_those_kJ_per_mol (only degenerate radicals' and atoms' first-order lowering)": -3.7, "PBE0-D3(BJ)_entropy_at_298_K_and_1_bar_J_per_mol_K": 137}, "ceiling_on_the_forward_rate_at_300_°C": {"log10_per_s_in_100_Pa_of_N2": {"ωB97M-V": -34.1, "PBE0-D3(BJ)": -33.0, "r²SCAN-D4": -32.5, "ωB97M(2)": -33.6, "CCSD(T)": -32.9}, "in_ωB97M-V": {"at_high_pressure": {"log10_per_s": -30.0, "Arrhenius_energy_kJ_per_mol": 517, "log10_of_the_prefactor_per_s": 17.0}, "log10_of_the_share_of_10_Pa_of_this_reactant_that_this_step_alone_would_split_at_equilibrium": -18.0}}}], "these_channels_together": {"conditions": "10 Pa of the vapour in 100 Pa of N2. In ωB97M-V at 300 °C the fastest is BHCl2 → BCl + HCl, which has the rate of its saddle. It's for single molecules, with no oligomer counted.", "fastest_of_them_at_300_°C": "the same in every method", "log10_of_the_forward_rate_per_s": {"100 °C": {"ωB97M-V": -38.4, "PBE0-D3(BJ)": -38.4, "r²SCAN-D4": -38.6, "ωB97M(2)": -39.2, "CCSD(T)": -37.3}, "200 °C": {"ωB97M-V": -27.8, "PBE0-D3(BJ)": -27.8, "r²SCAN-D4": -28.0, "ωB97M(2)": -28.5, "CCSD(T)": -27.0}, "300 °C": {"ωB97M-V": -20.9, "PBE0-D3(BJ)": -20.9, "r²SCAN-D4": -21.1, "ωB97M(2)": -21.5, "CCSD(T)": -20.3}, "400 °C": {"ωB97M-V": -16.1, "PBE0-D3(BJ)": -16.2, "r²SCAN-D4": -16.3, "ωB97M(2)": -16.6, "CCSD(T)": -15.6}}, "spread_across_methods_in_powers_of_ten": {"100 °C": 1.9, "200 °C": 1.5, "300 °C": 1.2, "400 °C": 1.0}, "°C_at_which_the_forward_rate_reaches_0.01_per_s": {"ωB97M-V": "over 800", "PBE0-D3(BJ)": "over 800", "r²SCAN-D4": "over 800", "ωB97M(2)": "over 800", "CCSD(T)": "over 800"}, "°C_at_which_BHCl2 → BCl + HCl_alone_would_split_1%_of_10_Pa_of_its_reactant_at_equilibrium": {"ωB97M-V": "over 800", "PBE0-D3(BJ)": "over 800", "r²SCAN-D4": "over 800", "ωB97M(2)": "over 800", "CCSD(T)": "over 800"}}, "species": [{"species": "BHCl2", "spin_in_ωB97M-V": "singlet", "in_PBE0-D3(BJ)": {"bond_lengths_Å": {"B–Cl": [1.73], "B–H": [1.19]}, "dipole_moment_D": 0.47, "highest_filled_level_eV": -9.27, "orbital_gap_eV": 7.47, "zero_point_energy_kJ_per_mol": 39.0, "entropy_at_298_K_J_per_mol_K": 268, "atoms_Å": "Cl 0.000 0.000 0.000; B 1.004 0.998 -1.001; H 1.620 0.508 -1.888; Cl 1.117 2.705 -0.720"}}, {"species": "BCl2", "spin_in_ωB97M-V": "doublet", "in_PBE0-D3(BJ)": {"bond_lengths_Å": {"B–Cl": [1.72]}, "atoms_Å": "Cl 0.000 0.000 0.000; B 1.432 0.558 -0.769; Cl 1.578 0.965 -2.433"}}, {"species": "H", "spin_in_ωB97M-V": "doublet"}, {"species": "BHCl", "spin_in_ωB97M-V": "doublet", "in_PBE0-D3(BJ)": {"bond_lengths_Å": {"B–H": [1.19], "B–Cl": [1.71]}, "atoms_Å": "B 0.000 0.000 0.000; H 0.615 0.407 -0.937; Cl -0.413 -1.644 0.219"}}, {"species": "Cl", "spin_in_ωB97M-V": "doublet"}, {"species": "BCl", "spin_in_ωB97M-V": "singlet", "in_PBE0-D3(BJ)": {"bond_lengths_Å": {"B–Cl": [1.72]}, "atoms_Å": "B 0.000 0.000 0.000; Cl -0.886 1.433 -0.333"}}, {"species": "HCl", "spin_in_ωB97M-V": "singlet", "in_PBE0-D3(BJ)": {"bond_lengths_Å": {"Cl–H": [1.28]}, "atoms_Å": "Cl 0.000 0.000 0.000; H -1.251 0.157 -0.211"}}], "relaxed_again_in_plane_waves": {"method": "From the same search, relaxed in rev-vdW-DF2 with the spin held, and with vibrations by finite differences. Its entropy is harmonic, at 1 bar, with softer modes raised to 50 cm⁻¹.", "species": [{"species": "BHCl2", "in_rev-vdW-DF2": {"spin": "singlet", "entropy_at_298_K_J_per_mol_K": 269, "wavenumbers_cm⁻¹_(imaginary_as_negative)": "282 718 755 874 1057 2629"}}]}, "run_times": ["search over shapes, conformers and spins, with the learned potential OrbMol-v2, 5 runs (2 to 4 atoms): 6 to 19 s each on 4 vCPUs (AMD EPYC, Intel Xeon).", "rev-vdW-DF2 relaxations and vibrations in plane waves, in the DFT code (4 atoms): 250 s on 8 vCPUs (AMD EPYC).", "single points in four functionals in plane waves, in the DFT code, 9 runs (1 to 4 atoms): 42 to 276 s each on 8 vCPUs (AMD EPYC).", "PBE0-D3(BJ) relaxations and vibrations, in the DFT code, 7 runs (1 to 4 atoms): 3 to 45 s each on 4 vCPUs (AMD EPYC).", "single points in four functionals, with PBE0's charges and bond orders, in the DFT code, 8 runs (1 to 4 atoms): 4 to 28 s each on 4 vCPUs (AMD EPYC).", "survey of the ways to fall apart, with the learned potential OrbMol-v2 (4 atoms): 27 s on 4 vCPUs (Intel Xeon).", "CCSD(T) in a triple-zeta basis, and MP2 in a quadruple-zeta one, in the DFT code, 8 runs (1 to 4 atoms): 2 to 13 s each on 4 vCPUs (AMD EPYC).", "search for a saddle point, with the learned potential OrbMol-v2 (4 atoms): 42 s on 4 vCPUs (Intel Xeon).", "PBE0-D3(BJ) saddle search and vibrations, in the DFT code (4 atoms): 45 s on 4 vCPUs (AMD EPYC)."]}